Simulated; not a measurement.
{"formula": "NdCrOS2", "space_group": "C2/m", "property": "electric field gradients and quadrupole couplings", "method": {"name": "r²SCAN", "program": "our DFT code", "known_error": "In our tests on 74 crystals, none a known magnet or with a U, 83 quadrupole couplings lay typically 10% from the measured ones, but small ones can be far off, and in four salts with nearly degenerate d orbitals Fe's Mössbauer splittings were mostly 1.6 to 3 times too large."}, "notes": ["The gradients are for atoms at rest. Vzz is the tensor's principal value of largest size. A coupling is the size of eQVzz/h, for the isotope's tabulated quadrupole moment Q (Stone, IAEA, INDC(NDS)-0833, 2021). A site's number counts its element's sites in the structure's order.", "The gradients are those of the magnetic state, whose order, uneven filling of the orbitals or slight distortion can give a site a gradient or an asymmetry that the structure's symmetry forbids. Where it makes a site's atoms differ, the largest is given. An NQR line leaves out the hyperfine field of that order, which would split it.", "Any hyperfine field from the 4f moments of Nd is left out.", "The remaining notes are on the crystal's structure and ground state.", "Nd is calculated as trivalent, with its 4f electrons held in the core, so their moment and levels are left out. Its PAW file is pslibrary's, regenerated with an added f projector that was set by agreement with VASP.", "r²SCAN can choose the wrong magnetic order, or give one to a crystal that really has none."], "caution": "The crystal's structure or ground state is in some doubt; see the notes after the results.", "structure": {"cell": {"a": 11.519, "b": 3.694, "c": 7.926, "beta": 89.95}, "sites": [["Nd", "4i", 0.2345, 0, 0.707], ["Cr", "2a", 0, 0, 0], ["Cr", "2d", 0, 0.5, 0.5], ["O", "4i", 0.335, 0, 0.4401], ["S", "4i", 0.0438, 0, 0.3018], ["S", "4i", 0.3645, 0, 0.0296]], "relaxed_in": "r²SCAN", "starting_structure": "a measured one from the Crystallography Open Database"}, "values": {"sites": {"Nd": {"Vzz_1e21_V_per_m2": null}, "Cr1": {"Vzz_1e21_V_per_m2": 1.76, "asymmetry": 0.63, "isotope": "53Cr", "quadrupole_coupling_size_MHz": 6.39, "highest_NQR_line_MHz": 3.4}, "Cr2": {"Vzz_1e21_V_per_m2": -8.39, "asymmetry": 0.11, "isotope": "53Cr", "quadrupole_coupling_size_MHz": 30.4, "highest_NQR_line_MHz": 15.2}, "O": {"Vzz_1e21_V_per_m2": 3.61, "asymmetry": 0.15, "Vzz_axis": "towards a neighbouring Cr", "isotope": "17O", "quadrupole_coupling_size_MHz": 2.23, "highest_NQR_line_MHz": 0.667}, "S1": {"Vzz_1e21_V_per_m2": -4.01, "asymmetry": 0.34, "isotope": "33S", "quadrupole_coupling_size_MHz": 6.72, "highest_NQR_line_MHz": 3.43}, "S2": {"Vzz_1e21_V_per_m2": -5.03, "asymmetry": 0.73, "isotope": "33S", "quadrupole_coupling_size_MHz": 8.44, "highest_NQR_line_MHz": 4.58}}}, "ground_state": {"method": "r²SCAN", "program": "our DFT code", "energy_above_hull_meV_per_atom": 0, "magnetic_order_without_4f_moments": "ferromagnetic", "kind_of_order_is_decided_in_this_method": false}, "notes_on_the_results": {"notes": ["In 10²¹ V/m², Vzz comes out as +14.8 (asymmetry 0.55) at Nd. That isn't given as a value, since the 4f electrons are frozen as a round shell, which leaves out their own gradient.", "By Löwdin's projections, O's p orbital along the axis of Vzz holds 1.62 electrons, and the two across it 1.68 each on average. These counts move charge from anions to cations, so they compare only between sites with like neighbours, and to about 0.03 electron. In our tests an imbalance of under 0.2 electron followed the gradient poorly.", "The remaining notes are on the crystal's structure and ground state.", "The magnetic order is undecided, since the lowest states are too close to rank with confidence.", "The gap depends on the order: in r²SCAN and on the same k-points, another state, with opposed spins and no net moment, has a gap that is 0.07 eV wider.", "Without a U, the gap in r²SCAN of a compound with moments on an open d shell can be several times too narrow."]}, "run_times": {"this_property": ["Our DFT code, r²SCAN single point with electric field gradients (10 atoms, 240 k-points, spin-polarised): 27 s on 16 vCPUs (AMD EPYC).", "Our DFT code, r²SCAN single point (10 atoms, 240 k-points, spin-polarised): 18 s on 16 vCPUs (AMD EPYC).", "Together these used 12 vCPU-minutes."]}}